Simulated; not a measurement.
{"formula": "Mg2Am3Sb3O14", "space_group": "R-3m", "property": "relaxed structure and formation energy", "method": {"name": "r²SCAN", "program": "dft", "known_error": "On compounds of Pa to Cm in our tests, with or without rVV10, it missed over 50 measured formation enthalpies by 0.07 to 0.08 eV per atom and 147 volumes by 2.2% on average."}, "notes": ["DFT took every step of the relaxation. No distortion of lower symmetry was looked for, except any that an order of spins or orbitals brings, so the crystal may be unstable against one.", "The values with spin–orbit coupling rest on a further run, with no atom moved and the spins started along c. All the others leave it out. With Pa to Cm we haven't tested the coupling's effect on the formation energy against measurement, and it can differ much between functionals and between programs.", "The hull is built from a list of measured and predicted phases of these elements, in the same method. Most of those were relaxed by a learned potential and then loosely by DFT, which in a few left the potential's cell as it was.", "In our tests the cohesive energies of Th to Cm missed by up to 1 eV per atom.", "The density takes Am's mass number as 243.", "A label such as Mg1 counts that element's sites, in the structure's order.", "Our list of phases has no other structure of this formula, so none was compared.", "Nearly all the compounds of Am from which the hull is built are copies of like elements' compounds, so a missing competing phase is likelier than usual.", "A partly filled 5f shell has several states in r²SCAN, and a calculation can end in one that is up to 0.1 eV per atom above the lowest, with another gap and another ranking of the magnetic orders. In our tests against measurement, r²SCAN bound trivalent americium too weakly, by about 0.8 eV for each Am atom, and tetravalent by 0.4. So it can make americium divalent where it really isn't.", "The moments on americium are the spins alone, without the orbital moment. In trivalent americium, the usual kind, the orbital moment cancels the spin, so americium may really have no moment.", "Americium has no stable isotope, so this crystal is radioactive.", "Its two gaps alone don't show whether spin–orbit coupling has inverted the bands.", "With spin–orbit coupling a gap in r²SCAN is usually too narrow, unless the bands are inverted, so it needn't be nearer the real one than the gap without.", "r²SCAN can choose the wrong magnetic order, or give one to a crystal that really has none."], "caution": "Some of these results are doubtful; see the notes after them.", "structure": {"cell": {"a": 7.407, "c": 17.533}, "sites": [["Mg", "3a", 0, 0, 0], ["Mg", "3b", 0, 0, 0.5], ["Am", "9d", 0.5, 0, 0.5], ["Sb", "9e", 0.5, 0, 0], ["O", "6c", 0, 0, 0.1136], ["O", "18h", 0.1348, 0.8652, 0.6876], ["O", "18h", 0.144, 0.856, 0.4429]], "relaxed_in": "r²SCAN", "before_relaxation": {"source": "a guess, made by putting other elements into another crystal's structure, with its cell estimated from like compounds, by learned potentials and a fit to DFT's volumes", "space_group": "R-3m", "cell": {"a": 7.397, "c": 17.487}, "sites": [["Mg", "3a", 0, 0, 0], ["Mg", "3b", 0, 0, 0.5], ["Am", "9d", 0.5, 0, 0.5], ["Sb", "9e", 0.5, 0, 0], ["O", "6c", 0, 0, 0.1148], ["O", "18h", 0.1355, 0.8645, 0.6894], ["O", "18h", 0.1446, 0.8554, 0.4438]]}}, "values": {"formation_energy_eV_per_atom": -2.504, "energy_above_hull_meV_per_atom": 0, "cohesive_energy_eV_per_atom": 5.13, "band_gap_eV": 0.52, "gap_is_direct": false, "least_direct_gap_eV": 0.65, "density_g_per_cm3": 8.18, "volume_Å3_per_atom": 12.62, "magnetic_order": "ferromagnetic", "kind_of_order_is_decided_in_this_method": false, "net_moment_μB_per_formula_unit": 18.0, "formation_energy_with_spin_orbit_eV_per_atom": -2.516, "band_gap_with_spin_orbit_eV": 0.34, "dimensions_of_bonding": 3, "is_polar": false, "nearest_neighbours_Å": {"Sb–O": 1.94, "Mg–O": 1.99, "Am–O": 2.33}, "neighbours": {"Mg1": "8 O (2 at 1.99 and 6 at 2.57 Å, the nearest two 180° apart)", "Mg2": "6 O at 2.10 Å [MgO₆ octahedron, angles 81 to 99°]", "Am": "8 O (2 at 2.33, 4 at 2.51 and 2 at 2.59 Å)", "Sb": "6 O (2 at 1.94 and 4 at 2.00 Å) [SbO₆ octahedron, angles 83 to 97°]", "O1": "1 Mg at 1.99 Å and 3 Am at 2.33 Å", "O2": "2 Sb at 2.00 Å (136° apart), 1 Mg at 2.57 Å and 1 Am at 2.59 Å", "O3": "1 Sb at 1.94 Å, 1 Mg at 2.10 Å and 2 Am at 2.51 Å"}, "shortest_distances_of_other_pairs_Å": {"Mg–Am": 3.62, "Mg–Sb": 3.62, "Am–Sb": 3.62, "Am–Am": 3.7, "Sb–Sb": 3.7}, "lowest_mixture_of_other_formulas": [{"formula": "Am3SbO7", "space_group": "Cmcm", "share_of_atoms": 0.5, "formation_energy_eV_per_atom": -2.808, "structure_is_by_analogy": true}, {"formula": "MgSb2O6", "space_group": "P4_2/mnm", "share_of_atoms": 0.273, "formation_energy_eV_per_atom": -1.954, "structure_is_from": "the Materials Project"}, {"formula": "Mg4Sb2O9", "space_group": "P-3c1", "share_of_atoms": 0.227, "formation_energy_eV_per_atom": -2.375, "structure_is_from": "Alexandria"}], "energy_above_that_mixture_meV_per_atom": -28}, "notes_on_the_results": {"notes": ["Another state ties with parallel spins, which are shown by convention.", "Through its 8 O, Mg1 shares edges with 6 Am and 6 Sb. Through its 6 O, Mg2 shares edges with 6 Am, and corners with 6 Sb. Through its 8 O, Am shares edges with 4 Mg, 4 Am and 4 Sb. Through its 6 O, Sb shares edges with 2 Mg and 4 Am, and corners with 2 Mg and 4 Sb (Sb–O–Sb 136°).", "The formation energy is relative to hcp Mg, distorted double hcp Am (antiferromagnetic in r²SCAN, unlike the real metal), rhombohedral Sb and O₂ molecules.", "The relaxed crystal is itself among the listed phases, one built by analogy with a form of Sm₃Mg₂Sb₃O₁₄.", "The magnetic order is undecided, since the lowest states are too close to rank with confidence.", "The gap depends on the order: in r²SCAN and on the same k-points, another state, with opposed spins and no net moment, has a gap that is 0.10 eV wider.", "The band gap is indirect, from the zone-boundary point k = (0, 0, 1.5) to the zone-boundary point k = (0.5, 0, 0.5). Both edges of the gap belong to the majority spin. The least direct gap within one spin lies at a point near k = (0.03, 0, 0.44). r²SCAN puts the filled 5f levels of americium too high and the empty ones too low, so the real gap may be much wider than r²SCAN's, as it was by 1.5 to 2 eV in our tests of three dioxides. Here k is in the reciprocal axes of the conventional cell."]}, "run_times": {"relaxation_and_ground_state": ["r²SCAN single point, 3 runs (22 atoms, spin-polarised): from 28 s (50 k-points, light settings) to 49 s (50 k-points) on 4 vCPUs (Intel Xeon), summing to 1.9 min.", "r²SCAN single point, 11 runs (spin-polarised): from 15 s (44 atoms, 25 k-points, light settings) to 72 s (44 atoms, 32 k-points, light settings) on 16 vCPUs, summing to 7.4 min.", "r²SCAN relaxation (22 atoms, 4×4×4 k-mesh, spin-polarised, 7 steps): 80 s on 16 vCPUs (Intel Xeon).", "r²SCAN single point with band energies, 3 runs (22 atoms, spin-polarised): from 23 s (50 k-points, bands at 15 k-points) to 75 s (196 k-points, bands at 61 k-points) on 16 vCPUs (Intel Xeon), summing to 2.5 min.", "r²SCAN+SOC single point with band energies, 2 runs (22 atoms, 50 k-points): 2.5 min (bands at 15 k-points) and 2.5 min (with a search for the band edges over many further k-points) on 16 vCPUs (AMD EPYC).", "Together these used 4.4 vCPU-hours."]}}